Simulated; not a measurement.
{"formula": "BaPd2Ga2Al", "space_group": "Cmcm", "property": "Bader charges", "method": {"name": "r²SCAN, with Bader's analysis of the density", "program": "our DFT code", "known_error": "In our tests on over 100 crystals, our DFT code's and VASP's mean charges of an element differed by 0.01 e in the median, and by about 0.3 e at most, in perchlorates, where our DFT code's match a calculation with all the electrons."}, "notes": ["A Bader charge is not an oxidation state: in a salt it's usually smaller, and in an alloy it also counts how the atoms share the space.", "Our own script averages the atoms' charges, and gives any maximum of the density on a bond between two like atoms of a non-metal or metalloid to those atoms.", "Electrons between the atoms, as in an electride, count as an atom's unless the density has a maximum there."], "values": {"mean_charges_e": {"Ba": 1.17, "Pd": -1.18, "Ga": -0.11, "Al": 1.42}, "mean_basin_volumes_Å3": {"Ba": 26.3, "Pd": 22.5, "Ga": 19.4, "Al": 10.2}}, "structure": {"cell": {"a": 10.659, "b": 8.14, "c": 5.536}, "sites": [["Ba", "4c", 0, 0.1499, 0.25], ["Pd", "8e", 0.3027, 0, 0], ["Ga", "8g", 0.1917, 0.7786, 0.25], ["Al", "4c", 0, 0.5695, 0.25]], "relaxed_in": "r²SCAN", "starting_structure": "a calculated one from the Open Quantum Materials Database"}, "ground_state": {"method": "r²SCAN", "program": "our DFT code", "energy_above_hull_meV_per_atom": 39, "magnetic_order": "none"}, "run_times": {"this_property": ["Our DFT code, r²SCAN single point with Bader charges (12 atoms, 360 k-points): 50 s on 4 vCPUs (AMD EPYC)."]}}